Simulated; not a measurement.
{"formula": "Zr6MoCo5", "space_group": "Cmmm", "property": "magnetic ground state among collinear orders", "method": {"name": "r²SCAN", "program": "dft", "known_error": "On metals of V to Ni other than oxides and halides in our tests, it told rightly whether a magnet has a net moment or is an antiferromagnet in 82 of 96, made strong magnets' net moments 14% too large on average, and gave moments to 13 of 22 that have no magnetic order. Its competing phases and elements may have used any of our builds. Put on one zero, their energies agreed within 0.13 meV per atom in nine of ten, but about one magnetic run in fifty ended in another state."}, "notes": ["The moments are spins alone, and a site's is that within a sphere whose radius is about 0.4 of its atom's shortest bond.", "A label such as Zr1 counts that element's sites, in the structure's order.", "The polarisation is averaged over about 0.1 eV.", "Moments that are too large can reverse the polarisation's sign, as they do in iron.", "r²SCAN puts the magnetic metals Cr, Fe and Co too low in energy beside many of their compounds, so one that has been made can seem unstable, most of all where that element is among its competing phases.", "In our tests r²SCAN made most magnetic metals' net moments too large, a few by over half. A weak moment can be several times too large, and even a large one may not be real."], "caution": "Some of these results are doubtful; see the notes after them.", "values": {"magnetic_order": "ferromagnetic", "kind_of_order_is_decided_in_this_method": true, "net_moment_μB_per_formula_unit": 3.84, "magnetisation_T": 0.22, "site_moments_μB": {"Zr1": -0.2, "Zr2": -0.24, "Co1": 1.38, "Co2": 1.42, "Co3": 1.42}, "spin_polarisation_at_fermi_level_percent": 51, "list_of_orders": [{"order": "parallel spins", "energy_meV_per_magnetic_atom": 0}, {"order": "spins opposed in none of the Co2–Co2 pairs at 3.21 Å, half of the Co2–Co3 pairs at 3.23 Å, none of the Co1–Co3 pairs at 3.24 Å and none at 4.56 Å", "energy_meV_per_magnetic_atom": 24}, {"order": "spins opposed in none of the Co2–Co2 pairs at 3.21 Å, all of the Co2–Co3 pairs at 3.23 Å, none of the Co1–Co3 pairs at 3.24 Å and none at 4.56 Å", "energy_meV_per_magnetic_atom": 30}, {"order": "spins opposed in all of the Co2–Co2 pairs at 3.21 Å, none of the Co2–Co3 pairs at 3.23 Å, none of the Co1–Co3 pairs at 3.24 Å and all at 4.56 Å", "energy_meV_per_magnetic_atom": 42}]}, "structure": {"cell": {"a": 4.573, "b": 13.705, "c": 6.45}, "sites": [["Zr", "4k", 0, 0, 0.2521], ["Zr", "8n", 0, 0.3324, 0.2504], ["Mo", "2b", 0.5, 0, 0], ["Co", "2c", 0.5, 0, 0.5], ["Co", "4i", 0, 0.1678, 0], ["Co", "4j", 0, 0.167, 0.5]], "relaxed_in": "r²SCAN", "starting_structure": "a guess, made by putting other elements into a known structure and scaling its cell"}, "ground_state": {"method": "r²SCAN", "program": "dft", "energy_above_hull_meV_per_atom": 35}, "notes_on_the_results": {"notes": ["By their coarse meshes of k-points, the list's energies can be several meV off.", "This is the lowest state found from 28 collinear starts. The list's distances and energies, per Co, are from rougher runs with fewer k-points, on the structure relaxed from parallel spins. With the two compared states relaxed and with the full k-points, the best other state lies 21 meV per Co higher. The list leaves out further states, from +38 up."]}}